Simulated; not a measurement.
{"formula": "SrGaAlTe4", "space_group": "P4/nbm", "property": "Seebeck coefficient against doping and temperature", "of": {"carriers": "electrons"}, "method": {"name": "Boltzmann equation at a constant relaxation time, on HSE06's bands with spin–orbit coupling, as our own script fitted them to its levels and r²SCAN's", "program": "The DFT code and BoltzTraP2 26.3.1", "known_error": "In our only tests with gaps over 1 eV in r²SCAN, on three oxides and TiCoSb, whose gaps reach 2.2 eV, it fell short of all 14 measured coefficients, typically by a third. Our checks add no k-points between the lines that a note describes, so a value can occasionally be off by several times what they show, above all where many bands cross near an edge, as in a supercell."}, "notes": ["Each mass is that of one parabolic band with as many electrons and the same conductivity or Seebeck coefficient.", "The values without an axis are for grains of all orientations side by side.", "While one sign of carrier conducts, the coefficient depends on how the relaxation time changes with energy, and not on its length. The second set of values has scattering in proportion to the density of states, which in doped crystals missed measurements by more, nearly always falling short, and sometimes had the wrong sign.", "Doping only moves the Fermi level in the static crystal's bands, which is crude at 10²¹ per cm³. Phonon drag and polarons are left out, and whether the crystal can be so doped or so heated isn't calculated.", "The remaining notes are on the crystal's structure and ground state.", "Without spin–orbit coupling, a narrow gap in r²SCAN+rVV10 of a compound of Sb, Te, Hg or Tl can be too wide as well as too narrow.", "With spin–orbit coupling a gap in r²SCAN+rVV10 is usually too narrow, so it needn't be nearer the real one than the gap without."], "caution": "Some of these results are doubtful; see the notes after them.", "values": {"net_doping_per_cm3": [1e+18, 1e+19, 1e+20, 1e+21], "seebeck_coefficient_microvolt_per_K": {"300 K": [-320, -140, -37, null], "600 K": [-410, -219, -75, null], "900 K": [-467, -274, -118, null]}, "seebeck_coefficient_with_scattering_by_density_of_states_microvolt_per_K": {"300 K": [-275, -103, -16, null], "600 K": [-360, -171, -33, null], "900 K": [-409, -216, -51, null]}, "seebeck_coefficient_by_axis_microvolt_per_K": {"a": {"300 K": [-319, -140, -37, null], "600 K": [-410, -219, -75, null], "900 K": [-466, -273, -114, null]}, "c": {"300 K": [-320, -140, -36, null], "600 K": [-410, -219, -76, null], "900 K": [-469, -276, -125, null]}}, "conductivity_over_relaxation_time_1e18_per_ohm_m_s": {"300 K": [0.11, 1.0, 9.0, null], "600 K": [0.1, 1.0, 8.8, null], "900 K": [0.096, 0.95, 8.4, null]}, "conductivity_over_relaxation_time_by_axis_1e18_per_ohm_m_s": {"a": {"300 K": [0.1, 0.98, 8.5, null], "600 K": [0.096, 0.94, 8.3, null], "900 K": [0.09, 0.89, 7.8, null]}, "c": {"300 K": [0.12, 1.2, 10, null], "600 K": [0.11, 1.1, 9.9, null], "900 K": [0.11, 1.1, 9.5, null]}}, "undoped_seebeck_coefficient_microvolt_per_K": {"600 K": -503, "900 K": -393}, "undoped_seebeck_coefficient_with_scattering_by_density_of_states_microvolt_per_K": {"600 K": -1059, "900 K": -738}, "undoped_seebeck_coefficient_by_axis_microvolt_per_K": {"a": {"600 K": -700, "900 K": -482}, "c": {"600 K": -248, "900 K": -268}}, "undoped_conductivity_over_relaxation_time_1e18_per_ohm_m_s": {"600 K": 9.3e-06, "900 K": 0.0013}, "undoped_conductivity_over_relaxation_time_by_axis_1e18_per_ohm_m_s": {"a": {"600 K": 7.9e-06, "900 K": 0.0011}, "c": {"600 K": 1.2e-05, "900 K": 0.0016}}, "undoped_carriers_of_each_sign_per_cm3": {"600 K": 66000000000000.0, "900 K": 1e+16}, "fermi_level_above_the_conduction_band_bottom_eV": {"300 K": [-0.03, 0.05, 0.28, null], "600 K": [-0.12, 0.02, 0.27, null], "900 K": [-0.23, -0.03, 0.24, null]}, "conductivity_mass_in_electron_masses": {"300 K": [0.26, 0.27, 0.31, null], "600 K": [0.28, 0.28, 0.32, null], "900 K": [0.29, 0.3, 0.34, null]}, "seebeck_mass_in_electron_masses": {"300 K": [0.26, 0.26, 0.27, null], "600 K": [0.26, 0.26, 0.28, null], "900 K": [0.27, 0.28, 0.32, null]}, "highest_power_factor_over_relaxation_time_1e10_W_per_m_K2_s": {"300 K": 2.1, "600 K": 9.8, "900 K": 22}, "doping_at_that_power_factor_per_cm3": {"300 K": 1e+19, "600 K": 3e+20, "900 K": 4e+20}, "seebeck_coefficient_at_that_power_factor_microvolt_per_K": {"300 K": -130, "600 K": -65, "900 K": -92}, "with_a_coefficient_of_at_least_100_microvolt_per_K": {"highest_power_factor_over_relaxation_time_1e10_W_per_m_K2_s": {"600 K": 5.6, "900 K": 14}, "doping_at_that_power_factor_per_cm3": {"600 K": 3e+19, "900 K": 2e+20}, "seebeck_coefficient_at_that_power_factor_microvolt_per_K": {"600 K": -136, "900 K": -100}}, "gap_of_these_bands_eV": 1.33}, "structure": {"origin_choice": 2, "cell": {"a": 8.263, "c": 6.711}, "sites": [["Sr", "2a", 0.25, 0.25, 0], ["Ga", "2c", 0.75, 0.25, 0], ["Al", "2d", 0.75, 0.25, 0.5], ["Te", "8m", 0.076, 0.924, 0.2503]], "relaxed_in": "r²SCAN+rVV10", "starting_structure": "a calculated one, made by putting other elements into a structure from the Materials Project or the Crystallography Open Database and relaxing it with the learned potential PET-OMat"}, "ground_state": {"method": "r²SCAN+rVV10", "program": "dft", "energy_above_hull_meV_per_atom": 1, "magnetic_order": "none"}, "notes_on_the_results": {"notes": ["The bands are r²SCAN's, corrected by a fit to HSE06's own levels at 35 k-points. Near the edges the fit misses a point that is left out of it by about 1 meV, on average.", "The bands have a gap of 1.33 eV, against a gap of 1.03 eV in r²SCAN with spin–orbit coupling.", "Within 0.3 eV of their bottom, the conduction bands have minima at Γ (one valley).", "The sums count the calculated bands' states within 1.2 eV of the band edges, with BoltzTraP2's limit on the Fermi function's argument (fd._FD_XMAX) set to 60. For the second set, our script finds the mean squared velocity at each energy in bins of 0.005 meV, on up to eight randomly shifted k-meshes.", "BoltzTraP2 interpolated the bands from 246 k-points that symmetry leaves distinct, and misses further points near the edges by about 1 meV. The crystal's lattice planes lie up to 8.3 Å apart, so each k-point near a band edge was put on a line of 16 across the zone, at right angles to those planes. As a check, the sums were repeated with lines of half as many, with other random shifts. That changes the given tables of Seebeck coefficients and conductivities by 1% or less, with a coefficient's size taken as at least 86 μV/K and at most 500.", "The undoped values hang on the gap, and the coefficient above all on the assumption that electrons and holes have the same relaxation time. At 600 and 900 K they hold only for a perfect crystal, since a real one's defects can outnumber so few carriers. At 300 K so few carriers cross the gap that they aren't given.", "A null Seebeck coefficient at one doping is where the Fermi level would lie over 0.5 eV beyond the gap, which wasn't calculated.", "The highest power factor is sought among the dopings of 10¹⁷ to 10²¹ per cm³ that give the coefficient the carriers' own sign, and leave the Fermi level within 0.5 eV of the gap. At 600 and 900 K it is still rising at one of those limits. At 600 and 900 K its coefficient is under 100 μV/K in size, so the carriers' own conduction of heat would leave a poor thermoelectric."]}, "run_times": {"this_property": ["r²SCAN single point, 2 runs (14 atoms): 9 s (24 k-points) and 22 s (96 k-points) on 4 vCPUs (AMD EPYC).", "r²SCAN single point with band energies (14 atoms, 24 k-points, bands at 35 k-points): 11 s on 16 vCPUs (AMD EPYC).", "r²SCAN single point with band energies, 2 runs (14 atoms, 24 k-points): 14 s (bands at 18 k-points) and 18 s (bands at 8 k-points) on 4 vCPUs (AMD EPYC).", "r²SCAN+SOC single point with band energies, 4 runs (14 atoms, 24 k-points): from 9 s (bands at 5 k-points) to 54 s (bands at 72 k-points) on 16 vCPUs (AMD EPYC), summing to 2.2 min.", "Gaussian-process model of a hybrid's correction to the bands, 3 runs: 1 s each on 4 vCPUs (AMD EPYC), summing to 3 s.", "HSE06+SOC single point with band energies, 3 runs (14 atoms, 8 k-points, light settings): from 65 s to 2.5 min (both of those: bands at 9 k-points) on 32 vCPUs, summing to 5.8 min.", "r²SCAN+SOC single point with band energies, 2 runs (14 atoms, 24 k-points): 68 s (bands at 85 k-points) and 4.3 min (bands at 86 k-points) on 16 vCPUs (Intel Xeon).", "BoltzTraP2, band interpolation and Boltzmann transport, 2 runs (14 atoms, 8 bands): 7 s (167 irreducible k-points) and 10 s (246 irreducible k-points) on 4 vCPUs (AMD EPYC).", "BoltzTraP2, band interpolation and search for valleys (14 atoms, 8 bands, 81 irreducible k-points): 3 s on 4 vCPUs (AMD EPYC).", "Together these used 5.3 vCPU-hours."]}}